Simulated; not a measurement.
{"formula": "PbCrO4", "space_group": "P2_1/c", "property": "relaxed structure and ground state", "method": {"name": "RPBE", "program": "dft", "in_general": "The crystal is relaxed with density functional theory in a plane-wave PAW code, using RPBE, a GGA functional, with spin. DFT starts from a learned potential's guess (PET-MAD or PET-OMat) where that lies near the starting structure, and from the starting structure too where the guess goes far. A few collinear magnetic orders are tried wherever a moment survives, and the relaxation keeps the starting symmetry unless such an order lowers it. All this is at 0 K, for perfectly ordered crystals, without zero-point energy, spin–orbit coupling, a Hubbard U or long-range dispersion forces.", "caveats": ["Spin–orbit coupling, which is left out, may narrow this gap. In our tests on 186 insulators with lead, pooled over methods from PBE and r²SCAN to hybrids and G₀W₀, it took 0.3 eV off the gap in the median, and up to 1.4."]}, "structure": {"cell": {"a": 7.093, "b": 8.353, "c": 8.846, "beta": 126.51}, "sites": [["Pb", "4e", 0.1932, 0.1002, 0.2784], ["Cr", "4e", 0.3138, 0.6783, 0.1985], ["O", "4e", 0.1598, 0.6496, 0.6147], ["O", "4e", 0.1761, 0.5542, 0.2478], ["O", "4e", 0.3425, 0.5955, 0.0391], ["O", "4e", 0.418, 0.2147, 0.1151]], "relaxed_in": "RPBE", "starting_structure": "a measured one from the Crystallography Open Database", "before_relaxation": {"space_group": "P2_1/c", "cell": {"a": 6.799, "b": 7.438, "c": 8.727, "beta": 127.11}, "sites": [["Pb", "4e", 0.1756, 0.1455, 0.2787], ["Cr", "4e", 0.3192, 0.6636, 0.2011], ["O", "4e", 0.1355, 0.6575, 0.6245], ["O", "4e", 0.1964, 0.5042, 0.2538], ["O", "4e", 0.3437, 0.5999, 0.0295], ["O", "4e", 0.396, 0.2141, 0.1141]]}}, "values": {"volume_Å3_per_atom": 17.55, "density_g_per_cm3": 5.1, "formation_energy_eV_per_atom": -1.604, "band_gap_eV": 2.1, "least_direct_gap_eV": 2.18, "magnetic_order": "none"}, "measured": ["Measured at an unlisted temperature: a = 6.799 Å, b = 7.438 Å, c = 8.727 Å and β = 127.11° (Effenberger and Pertlik, Zeitschrift für Kristallographie, 1986; COD 9015975). The relaxed volume is 19.7% larger. In the measured cell, the relaxed fractional coordinates put the farthest atom 0.39 Å from its measured place."], "notes_on_the_results": {"notes": ["Relaxed PbCrO₄: space group P2_1/c, 24 atoms in the primitive cell, 17.55 Å³ per atom, 5.10 g/cm³", "Neighbours: Pb has 7 O at 2.47 to 2.88 Å. Cr has 4 O (1 at 1.64, 1 at 1.65 and 2 at 1.69 Å) [CrO₄ tetrahedron]. O1 has 1 Cr at 1.69 Å and 2 Pb at 2.47 and 2.86 Å. O2 has 1 Cr at 1.65 Å and 1 Pb at 2.52 Å (Cr–O–Pb 129°). O3 has 1 Cr at 1.69 Å and 2 Pb at 2.49 and 2.67 Å. O4 has 1 Cr at 1.64 Å and 2 Pb at 2.86 and 2.88 Å. The shortest Pb–Cr distance is 3.44 Å.", "DFT ends in this structure from a learned potential's guess, which lay near the starting structure.", "Formation energy: −1.604 eV per atom, from fcc Pb (space group Fm-3m), antiferromagnetic bcc Cr (space group Im-3m) and O₂ molecules.", "Magnetism: no moments. No lower state came from starting with parallel or opposed spins.", "Band gap (RPBE): 2.10 eV, indirect, from a point near k = (0.52, 0, −0.38) to the zone-boundary point k = (0.5, 0, 0). The least direct gap is 2.18 eV, at a point near k = (0.52, 0, −0.16). Spin–orbit coupling, which is left out, may narrow this gap. In our tests on 186 insulators with lead, pooled over methods from PBE and r²SCAN to hybrids and G₀W₀, it took 0.3 eV off the gap in the median, and up to 1.4. Here k is in the reciprocal axes of the conventional cell."]}, "run_times": {"this_calculation": ["The learned potential PET-OMat, first guess at the structure, which DFT may not use (24 atoms): 9 s on 4 vCPUs (AMD EPYC).", "RPBE single point, 2 runs (24 atoms): 8 s (16 k-points, light settings) and 76 s (36 k-points, spin-polarised) on 4 vCPUs (Intel Xeon).", "RPBE single point, 6 runs (spin-polarised, light settings): from 12 s (24 atoms, 60 k-points) to 70 s (48 atoms, 36 k-points) on 16 vCPUs, summing to 3.2 min.", "RPBE relaxation, 3 runs (24 atoms): from 5 s (24 k-points, 2 steps) to 63 s (36 k-points, 26 steps) on 16 vCPUs (AMD EPYC), summing to 78 s.", "RPBE single point with band energies, 2 runs (24 atoms, 24 k-points): 10 s (bands at 35 k-points) and 16 s (bands at 82 k-points) on 16 vCPUs (Intel Xeon).", "RPBE single point with band energies, 2 runs (24 atoms, 24 k-points): 18 s (bands at 10 k-points) and 23 s (bands at 20 k-points) on 4 vCPUs (Intel Xeon).", "Together these used 88 vCPU-minutes."]}}